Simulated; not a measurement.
{"formula": "VSnSb", "space_group": "Fmmm", "property": "magnetic ordering temperature, exchange couplings and magnons", "method": {"name": "r²SCAN linear response, with a classical Monte Carlo", "program": "The DFT code and UppASD 6.0.2"}, "notes": ["The spins are turned slightly, with all the electrons free to relax, and the energy is mapped on E = −Σ J e·e over pairs of unit vectors, so a positive J favours parallel spins.", "The Curie–Weiss temperature is much rougher than an ordering temperature, and can have the wrong sign where couplings compete.", "A coupling's neighbours are the number of such pairs that an atom of its first site has, on average.", "The values leave out spin–orbit coupling.", "The remaining notes are on the crystal's structure and ground state.", "r²SCAN puts grey tin, the reference for Sn, about 0.1 eV per atom too far below white tin, the metal (against the real difference in Mehl et al., arXiv:2010.07168). So a metal's formation energy can be about 0.1 eV too high for each Sn atom, as our fit to measured intermetallics also finds, with a wide scatter. That changes its energy above the hull only where elemental Sn is a competing phase.", "r²SCAN can give a metal moments that are too large, or that the real one lacks, and can choose the wrong order.", "r²SCAN's large moments on V made several metals' volumes over 5% too large in our tests."], "caution": "Some of these results are doubtful; see the notes after them.", "values": {"neel_temperature_K": 1310, "mean_field_temperature_K": 1740, "curie_weiss_temperature_K": -684, "model_keeps_the_order": true, "magnon_bandwidth_meV": 633, "fastest_magnon_speed_km_per_s": 200, "slowest_magnon_speed_km_per_s": 160, "mean_spins_with_what_they_induce_μB": {"V": 1.68}, "chief_couplings": [{"pair": "V–V", "distance_Å": 2.79, "neighbours": 2, "spins": "opposed", "J_meV": -110.8}, {"pair": "V–V", "distance_Å": 4.61, "neighbours": 2, "spins": "parallel", "J_meV": 28.1}, {"pair": "V–V", "distance_Å": 4.83, "neighbours": 2, "spins": "parallel", "J_meV": 27.8}, {"pair": "V–V", "distance_Å": 5.59, "neighbours": 4, "spins": "opposed", "J_meV": -8.1}, {"pair": "V–V", "distance_Å": 5.59, "neighbours": 2, "spins": "parallel", "J_meV": -1.0}, {"pair": "V–V", "distance_Å": 6.68, "neighbours": 4, "spins": "parallel", "J_meV": 10.7}, {"pair": "V–V", "distance_Å": 7.24, "neighbours": 8, "spins": "opposed", "J_meV": -9.5}, {"pair": "V–V", "distance_Å": 7.24, "neighbours": 4, "spins": "parallel", "J_meV": 0.3}]}, "structure": {"cell": {"a": 5.588, "b": 9.225, "c": 9.669}, "sites": [["V", "8f", 0.25, 0.25, 0.25], ["Sn", "8h", 0, 0.1574, 0], ["Sb", "8i", 0, 0, 0.3466]], "relaxed_in": "r²SCAN", "starting_structure": "a calculated one, made by putting other elements into a structure from the Materials Project or the Crystallography Open Database and relaxing it with the learned potential PET-OMat"}, "ground_state": {"method": "r²SCAN", "program": "dft", "energy_above_hull_meV_per_atom": 68, "magnetic_order": "antiferromagnetic"}, "notes_on_the_results": {"notes": ["The state that began with all its spins parallel has moments of quite other sizes, and lies 156 meV per spin above this order in r²SCAN, which is far less than in the model. So its spins don't follow the model, and none of these values can be relied on.", "In this calculation it is a metal.", "All of one atom's couplings add up to: V +451 meV. In such a sum each counts as positive where it favours this order. The model fades them out between 12 and 24 Å, and each sum is of the faded ones, though the chief couplings are given whole. In the model, parallel spins lie 314 meV per spin above this order, with the structure held.", "In the model this order is stable against every small turn, so no spiral, canting or other order lies lower.", "The magnons are from linear spin-wave theory without anisotropy. The higher magnons would be broadened by the electrons' spin flips.", "The response is on a k-mesh of 432 points, with a smearing of 0.1 eV.", "A metal's distant couplings converge slowly. In our test on 142 metals of up to 16 atoms, by the force theorem, a k-mesh 1.5 times as fine, with the couplings faded out by 36 Å, changed the mean-field temperature by a median 1%. It changed those stiffnesses and magnon speeds that we would give as values by a median 3%, and one in ten by over 14%, and it reversed the order's stability against small turns in 9 of the metals."]}, "run_times": {"this_property": ["r²SCAN single point (12 atoms, 54 k-points, spin-polarised, light settings): 10 s on 4 vCPUs (AMD EPYC).", "r²SCAN single point with exchange couplings (12 atoms, 432 k-points, spin-polarised): 12 min on 16 vCPUs (Intel Xeon).", "UppASD, classical Heisenberg Monte Carlo temperature scan with the model's ground state and spin waves (4 spins and 1,836 couplings per cell, supercells of some thousands of spins): 8.1 min on 2 vCPUs (AMD EPYC).", "Together these used 3.6 vCPU-hours."]}}